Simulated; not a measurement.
{"formula": "C12H30O24Sm2", "space_group": "P-1", "property": "orbital make-up of the electronic states", "method": {"name": "r²SCAN+rVV10, with Löwdin's projections of the states", "program": "our DFT code", "known_error": "In our tests on 61 crystals, our DFT code and VASP agreed within 0.05 eV on a centre and 1 point on a share nine times in ten, but another choice of orbitals often changes a share by 10 to 60% of itself, and typically moves a centre by 0.1 eV, or by 0.3 for an early metal's d and 0.7 for a metal's p."}, "notes": ["Our DFT code projects the states on free atoms' orbitals, made orthogonal by Löwdin's method, and our own script averages over energy, so counts and shares are approximate.", "A shell's centre is the mean energy of the middle 80% of its filled states, over all its element's atoms, and its marks are the means around their 10% and 90% points. Its count includes its share of the bonds, so a formally empty shell has one too.", "What a shell has below the lowest energy that is counted, as in the 2s bands of N, O and F, is left out, so its count can be short.", "Energies are from the valence-band top, and states are counted down to −12 eV. A shell may have gaps between its marks, so its centre is a mean and needn't be a level. Weight in a distant band can pull a mark far out, and the centre too.", "The shares of the highest filled and the lowest empty state are means over any states that are degenerate with them. Those within 0.3 eV can differ, since a flatter band nearby can outweigh that state.", "The rest of the states lies in shells that aren't named, such as most elements' outer s, or in no orbital, as between the atoms. Most metals' empty p shells aren't projected on, so their neighbours' counts and shares take in part of that weight.", "The d shell of Sm is wide enough to take in part of the neighbours' states, so its weight in the filled states can be too high.", "The remaining notes are on the crystal's structure and ground state.", "Sm is calculated as trivalent, with its 4f electrons held in the core, so their moment and levels are left out. Its PAW file is pslibrary's, regenerated with an added f projector that was set by agreement with VASP.", "Sm's empty 4f level may really lie below the conduction band, and narrow the gap.", "The gap in r²SCAN+rVV10 is usually too narrow, unless a real 4f level lies inside it."], "structure": {"cell": {"a": 6.025, "b": 10.432, "c": 10.996, "alpha": 70.43, "beta": 80, "gamma": 89.15}, "sites": [["Sm", "2i", 0.0071, 0.3723, 0.224], ["H", "2i", 0.029, 0.8981, 0.406], ["H", "2i", 0.076, 1.002, 0.2615], ["H", "2i", 0.1866, 0.6097, 0.4983], ["H", "2i", 0.1775, 0.463, 0.6044], ["H", "2i", 0.1843, 0.2235, 0.6505], ["H", "2i", 0.1654, 0.885, 0.032], ["H", "2i", 0.2239, 0.786, 0.319], ["H", "2i", 0.2816, 0.6601, 0.2752], ["H", "2i", 0.2946, 0.34, 0.4374], ["H", "2i", 0.3406, 0.4441, 0.9096], ["H", "2i", 0.3269, 0.0429, 0.4077], ["H", "2i", 0.4227, 0.2965, 0.632], ["H", "2i", 0.4372, 0.289, 0.3306], ["H", "2i", 0.4504, 0.5146, 0.7635], ["H", "2i", 0.4677, 0.0312, 0.0996], ["C", "2i", 0.1881, 0.6715, 0.0491], ["C", "2i", 0.2589, 0.8647, 0.588], ["C", "2i", 0.2813, 0.8149, 0.0035], ["C", "2i", 0.3463, 0.2244, 0.113], ["C", "2i", 0.3981, 0.9834, 0.4923], ["C", "2i", 0.4845, 0.8612, 0.9323], ["O", "2i", 0.0272, 0.9068, 0.3141], ["O", "2i", 0.0706, 0.8363, 0.5651], ["O", "2i", 0.0941, 0.6321, 0.9745], ["O", "2i", 0.1352, 0.5575, 0.5918], ["O", "2i", 0.1693, 0.1648, 0.1925], ["O", "2i", 0.1941, 0.5978, 0.166], ["O", "2i", 0.2762, 0.3074, 0.6018], ["O", "2i", 0.3071, 0.4765, 0.8207], ["O", "2i", 0.3107, 0.7029, 0.3388], ["O", "2i", 0.323, 0.3546, 0.3422], ["O", "2i", 0.3278, 0.7919, 0.6912], ["O", "2i", 0.3743, 0.3525, 0.0763]], "relaxed_in": "r²SCAN+rVV10", "starting_structure": "a measured one from the Crystallography Open Database"}, "values": {"filled_shells": {"Sm 5d": {"electrons_per_atom": 1.1, "centre_eV": -3.28, "lower_mark_eV": -6.6, "upper_mark_eV": -0.8}, "H 1s": {"electrons_per_atom": 0.4, "centre_eV": -6.17, "lower_mark_eV": -8.0, "upper_mark_eV": -3.3}, "C 2p": {"electrons_per_atom": 2.4, "centre_eV": -4.76, "lower_mark_eV": -9.3, "upper_mark_eV": -0.8}, "O 2p": {"electrons_per_atom": 4.8, "centre_eV": -3.08, "lower_mark_eV": -7.1, "upper_mark_eV": -0.7}}, "shares_within_0.3_eV_of_the_valence_band_top_percent": {"O 2p": 72, "C 2p": 25, "H 1s": 1, "the rest": 2}, "shares_within_0.3_eV_of_the_conduction_band_bottom_percent": {"C 2p": 69, "O 2p": 27, "Sm 5d": 1, "H 1s": 1, "the rest": 3}, "shares_of_the_highest_filled_state_percent": {"O 2p": 73, "C 2p": 24, "H 1s": 1, "the rest": 2}, "shares_of_the_lowest_empty_state_percent": {"C 2p": 69, "O 2p": 26, "Sm 5d": 1, "H 1s": 1, "the rest": 3}}, "ground_state": {"method": "r²SCAN+rVV10", "program": "our DFT code", "energy_above_hull_meV_per_atom": 88, "magnetic_order_without_4f_moments": "none"}, "notes_on_the_results": {"notes": ["The remaining notes are on the crystal's structure and ground state.", "Its volume ends 6% smaller than in the measured structure from which it began. The calculation leaves out thermal and zero-point expansion."]}, "run_times": {"this_property": ["Our DFT code, r²SCAN+rVV10 single point with density of states (68 atoms, 45 k-points, 360-point k-mesh for the density of states): 4.1 min on 16 vCPUs (AMD EPYC)."]}}